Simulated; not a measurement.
{"formula": "Ca4PtGa", "space_group": "C2/c", "property": "orbital make-up of the electronic states", "method": {"name": "r²SCAN, with Löwdin's projections of the states", "program": "our DFT code", "known_error": "In our tests on 61 crystals, our DFT code and VASP agreed within 0.05 eV on a centre and 1 point on a share nine times in ten, but another choice of orbitals often changes a share by 10 to 60% of itself, and typically moves a centre by 0.1 eV, or by 0.3 for an early metal's d and 0.7 for a metal's p."}, "notes": ["Our DFT code projects the states on free atoms' orbitals, made orthogonal by Löwdin's method, and our own script averages over energy, so counts and shares are approximate.", "A shell's centre is the mean energy of the middle 80% of its filled states, over all its element's atoms, and its marks are the means around their 10% and 90% points. Its count includes its share of the bonds, so a formally empty shell has one too.", "Energies are from the Fermi level, and states are counted down to −12 eV, or −17 for Ga 4s and Ga 4p. A shell may have gaps between its marks, so its centre is a mean and needn't be a level. Weight in a distant band can pull a mark far out, and the centre too.", "Densities of states are of both spins, and are converged to about 5%, except beside narrow peaks and in dips. Those at the Fermi level are averaged over about 0.1 eV, so beside a steep edge they take in its tail.", "The rest of the states lies in shells that aren't named, such as most elements' outer s, or in no orbital, as between the atoms. Most metals' empty p shells aren't projected on, so their neighbours' counts and shares take in part of that weight.", "The empty d shell of Ca is projected on for the shares, and not for the counts.", "The d shell of Ca is wide enough to take in part of the neighbours' states, so its weight at the Fermi level can be too high.", "These states are calculated without spin–orbit coupling, which would split Pt 5d."], "caution": "The crystal's structure or ground state is in some doubt; see the notes after the results.", "values": {"filled_shells": {"Pt 5d": {"electrons_per_atom": 9.5, "centre_eV": -3.18, "lower_mark_eV": -3.6, "upper_mark_eV": -2.4}, "Ga 4s": {"electrons_per_atom": 1.7, "centre_eV": -5.82, "lower_mark_eV": -6.3, "upper_mark_eV": -3.2}, "Ga 4p": {"electrons_per_atom": 3.6, "centre_eV": -1.09, "lower_mark_eV": -2.3, "upper_mark_eV": -0.3}}, "states_at_the_fermi_level_per_eV_per_atom": 0.62, "mean_states_per_eV_per_atom_in_ranges_from_the_fermi_level": {"−1.5 to 0 eV": 0.54, "−0.3 to 0 eV": 0.56, "0 to 0.3 eV": 0.65, "0 to 1.5 eV": 0.81}, "shares_at_the_fermi_level_percent": {"Ca 3d": 45, "Ga 4p": 26, "Pt 5d": 2, "Ga 4s": 1, "the rest": 26}, "states_at_the_fermi_level_per_eV_per_atom_of_its_element": {"Ca 3d": 0.42, "Pt 5d": 0.089, "Ga 4s": 0.027, "Ga 4p": 0.96}}, "structure": {"cell": {"a": 9.321, "b": 13.679, "c": 6.57, "beta": 121.78}, "sites": [["Ca", "8f", 0.1212, 0.1748, 0.0847], ["Ca", "8f", 0.2057, 0.4405, 0.2778], ["Pt", "4e", 0, 0.0056, 0.25], ["Ga", "4e", 0, 0.6364, 0.25]], "relaxed_in": "r²SCAN", "starting_structure": "a calculated one from the Alexandria database"}, "ground_state": {"method": "r²SCAN", "program": "our DFT code", "energy_above_hull_meV_per_atom": 62, "magnetic_order": "ferromagnetic", "kind_of_order_is_decided_in_this_method": false}, "notes_on_the_results": {"notes": ["Within 1.5 eV of the Fermi level the density of states, per eV and atom and averaged over about 0.1 eV, is highest (1.03) at +1.05 eV. Within 1.5 eV of the Fermi level it is lowest (0.46) at −1.40 eV.", "The remaining notes are on the crystal's structure and ground state.", "The magnetic order is undecided, since no order with opposed spins was tried. DFT often gives a metal weak moments that the real one lacks, so this one's may not be real."]}, "run_times": {"this_property": ["Our DFT code, r²SCAN single point with density of states, 2 runs (12 atoms, 6×6×6 k-mesh, 11×11×11 k-mesh for the density of states, spin-polarised): 3.1 to 3.3 min each on 16 vCPUs (AMD EPYC).", "Of these, the runs added for the analysis of the shells (methods run: r²SCAN) used 53 vCPU-minutes.", "Of these, the runs added for the analysis of the Fermi level (methods run: r²SCAN) used 50 vCPU-minutes.", "A calculation may also rest on runs that weren't added for it."]}}